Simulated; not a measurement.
{"formula": "Ca3Au4Ge4", "space_group": "Immm", "property": "electric field gradients and quadrupole couplings", "method": {"name": "r²SCAN", "program": "dft", "known_error": "These runs use's own PAW data, which differ from the ground state's."}, "notes": ["The gradients are for atoms at rest. Vzz is the tensor's principal value of largest size. A coupling is the size of eQVzz/h, for the isotope's tabulated quadrupole moment Q (Stone, IAEA, INDC(NDS)-0833, 2021). A site's number counts its element's sites in the structure's order.", "Spin–orbit coupling is left out, which can move the gradients at and beside Au. In our tests it moved some heavy elements' by next to nothing, and Bi's in Bi₂Se₃ by over half."], "caution": "Some of these results are doubtful; see the notes after them.", "values": {"sites": {"Ca1": {"Vzz_1e21_V_per_m2": 0.84, "asymmetry": 0.47, "isotope": "43Ca", "quadrupole_coupling_size_MHz": 0.831, "highest_NQR_line_MHz": 0.174}, "Ca2": {"Vzz_1e21_V_per_m2": -0.34, "asymmetry": 0.68, "isotope": "43Ca", "quadrupole_coupling_size_MHz": 0.337, "highest_NQR_line_MHz": 0.069}, "Au1": {"Vzz_1e21_V_per_m2": -4.03, "asymmetry": 0.42, "Vzz_axis": "along c", "isotope": "197Au", "quadrupole_coupling_size_MHz": 53.4, "highest_NQR_line_MHz": 27.4}, "Au2": {"Vzz_1e21_V_per_m2": 39.4, "asymmetry": 0.03, "Vzz_axis": "along a", "isotope": "197Au", "quadrupole_coupling_size_MHz": 521, "highest_NQR_line_MHz": 260}, "Ge1": {"Vzz_1e21_V_per_m2": -4.47, "asymmetry": 0.44, "isotope": "73Ge", "quadrupole_coupling_size_MHz": 21.2, "highest_NQR_line_MHz": 3.47}, "Ge2": {"Vzz_1e21_V_per_m2": 1.72, "asymmetry": 0.88, "isotope": "73Ge", "quadrupole_coupling_size_MHz": 8.16, "highest_NQR_line_MHz": 1.27}}}, "structure": {"cell": {"a": 4.231, "b": 4.392, "c": 25.665}, "sites": [["Ca", "2a", 0, 0, 0], ["Ca", "4j", 0.5, 0, 0.352], ["Au", "4i", 0, 0, 0.2533], ["Au", "4j", 0.5, 0, 0.0943], ["Ge", "4i", 0, 0, 0.4527], ["Ge", "4j", 0.5, 0, 0.1917]], "relaxed_in": "r²SCAN", "starting_structure": "a calculated one from the Open Quantum Materials Database"}, "ground_state": {"method": "r²SCAN", "program": "dft", "energy_above_hull_meV_per_atom": 49, "magnetic_order": "none"}, "notes_on_the_results": {"notes": ["By Löwdin's projections in the DFT code, Au1's d orbitals hold 9.62 electrons, and dxy + dx²−y² − (dxz + dyz)/2 − dz² is +0.03, with z along the axis of Vzz; Au2's d orbitals hold 9.60 electrons, and dxy + dx²−y² − (dxz + dyz)/2 − dz² is −0.08, with z along the axis of Vzz. These counts move charge from anions to cations, so they compare only between sites with like neighbours, and to about 0.03 electron. A positive imbalance makes Vzz more positive, but uneven p orbitals, which aren't counted, often outweigh it.", "The gradient at Au1 and Au2 is less sure than the known error says. Those of linear gold(I) were 11 to 38% too small, and those of square-planar gold(III) up to 1.9 mm/s off, most of all where the measured one is near zero.", "At Ca1, Ca2, Ge1 and Ge2, a coarser mesh of k-points may change the gradient by up to a quarter, or by 0.04 × 10²¹ V/m² where it is small.", "Where the asymmetry is near 1, Vzz's sign and axis say little."]}, "run_times": {"this_property": ["r²SCAN single point with electric field gradients (11 atoms, 880 k-points): 48 s on 4 vCPUs (Intel Xeon).", "r²SCAN single point with electric field gradients on a coarser k-mesh as a check (11 atoms, 400 k-points): 54 s on 4 vCPUs (Intel Xeon).", "r²SCAN single point (11 atoms, 400 k-points): 1.7 min on 4 vCPUs (Intel Xeon).", "Together these used 14 vCPU-minutes."]}}